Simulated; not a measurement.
{"formula": "CaTa2O6", "space_group": "Pnma", "property": "a calculation that gave no result", "of": {"calculation": "a search for hops in a learned potential", "settings": {"ion": "O", "by": "interstitial"}}, "method": {"name": "a search for hops in a learned potential, for the crystal as relaxed in r²SCAN", "program": "UPET 0.3.1, and the DFT code"}, "notes": ["The remaining notes are on the crystal's structure and ground state.", "In a wide-gap oxide of Ti, V, Nb, Ta, Mo or W, the gap in r²SCAN is typically 0 to 15% below the measured edge of absorption, by our tests."], "structure": {"cell": {"a": 11.095, "b": 7.505, "c": 5.362}, "sites": [["Ca", "4c", 0.0418, 0.25, 0.0417], ["Ta", "8d", 0.1412, 0.5056, 0.5378], ["O", "4c", 0.1448, 0.25, 0.4479], ["O", "4c", 0.378, 0.25, 0.1629], ["O", "8d", 0.024, 0.5406, 0.2711], ["O", "8d", 0.2123, 0.061, 0.8702]], "relaxed_in": "r²SCAN", "starting_structure": "a measured one from the Crystallography Open Database"}, "ground_state": {"method": "r²SCAN", "program": "dft", "energy_above_hull_meV_per_atom": 0, "magnetic_order": "none"}, "notes_on_the_results": {"notes": ["No barrier is given for interstitial O, since the search in the learned potential failed to reach the saddle of a hop that may decide the barrier, and a second search, in PET-OMat, gave no sound path either. So DFT had no sound path to calculate. The search ran in the learned potential PET-MAD, in a supercell of 72 atoms that repeats every 9.2 Å, with the crystal's lattice held. The interstitial and its saddles were then relaxed again in a cell of 288 atoms (15.4 Å), whose energies are given. The potential has no notion of charge. The interstitial can rest in several forms. Form A is at (0.22, 0.61, 0.26), with 2 Ta at 2.01 to 2.12 Å and 1 O at 1.48 Å. Form B, which is 0.17 eV higher, is at (0.09, 0.25, 0.54), with 2 Ta at 2.08 Å and 1 O at 1.48 Å. Form C, which is 0.28 eV higher, is at (0.11, 0.64, 0.20), with 1 Ta at 2.05 Å and 1 O at 1.47 Å. Form D, which is 0.35 eV higher, is at (0.30, 0.06, 0.40), with 2 Ta at 2.07 Å and 1 O at 1.49 Å. Form E, which is 0.46 eV higher, is at (0.10, 0.53, 0.15), with 1 Ta at 2.11 Å and 1 O at 1.47 Å. Form F, which is 0.46 eV higher, is at (0.16, 0.20, 0.29), with 1 Ta at 2.04 Å, 1 Ca at 2.19 Å and 1 O at 1.45 Å. Form G, which is 0.51 eV higher, is at (0.42, 0.25, 0.03), with 2 Ta at 2.03 Å and 1 O at 1.48 Å. Form H, which is 0.53 eV higher, is at (0.21, 0.25, 0.57), with 2 Ta at 2.09 Å and 1 O at 1.44 Å. Energies are counted from the interstitial's lowest form. The interstitial's lowest hops are one from form B to form E, in which 2 atoms move together, by 2.24 and 1.03 Å, with its saddle at 0.46 eV; one from form F to form H, in which 2 atoms move together, by 0.97 and 0.95 Å, at 0.53 eV; one from form A to form D, in which 2 atoms move together, by 1.03 and 0.93 Å, at 0.56 eV; one from form B to form F, in which 2 atoms move, but not in step, by 0.95 and 0.81 Å, at 0.56 eV; one from form E to form G, in which 2 atoms move together, by 2.20 and 1.03 Å, at 0.76 eV. Of 80 candidate hops, 17 were followed to a saddle. The search dropped 20 of the 80 beforehand, for lying over about 5 eV halfway or for sliding to another resting place. As the potential relaxes them, without DFT, the hops that it followed to a saddle cross the crystal along a at 1.23 eV, which is at best an upper limit. That figure doesn't count as a value. As the potential relaxes it, a form of the interstitial has equivalent places 0.7 Å apart, which the search counts as one. No saddle was sought for the step between them, so if the path needs that step, the barrier may be higher. Halfway along, and roughly relaxed by the potential in the smaller cell, one hop whose saddle wasn't reached lies at 0.46 eV. The search broke down there, so that is no result. Its band had its highest image at 1.29 eV when given up, which is no result either. The search was then repeated with PET-OMat as the potential. As the potential relaxes them, without DFT, the hops that it followed to a saddle cross the crystal along c at 0.10 eV, which fails a check and may be far off. That figure doesn't count as a value. Halfway along, and roughly relaxed by the potential in the smaller cell, 2 hops whose saddles weren't reached lie at 0.29 eV (though its saddle is probably over 0.45) and 0.58 eV. The search broke down there, so that is no result. Their bands had their highest images at 1.07 eV and 20.06 eV when given up, which is no result either. Every barrier, place, length and energy here, but the perfect crystal's, comes from structures that the learned potential relaxed and DFT didn't. Fixed settings of the search for hops, unless a run says otherwise: BFGS relaxes the defect's forms to 0.015 eV/Å or for 150 steps, whichever comes first. Each hop is first relaxed halfway along, in up to 5 of the roomiest ways past the atoms in between. Only hops that may bear on a barrier, and a few more, get a band, by one of those ways. Another way gets one only if its middle lies below that band's top, so a lower way can be missed. A band starts with 5 to 9 images between its ends, and has springs of 1 eV/Å² and the improved tangent. FIRE moves it to 0.3 eV/Å or for 25 steps, and then, with its top image climbing and looser limits for the others, to 0.04 eV/Å or for 80 steps. A band that passes a resting place is split there. A top image that hasn't settled is then moved on its own, by BFGS. A hop is given up if its ends relax to other places, if over 0.12 eV/Å is left on its top image, or if an atom jumps over 2.2 Å between images. In a larger cell BFGS relaxes each form and saddle to 0.01 eV/Å or for 110 steps, with a saddle kept from moving along its unstable mode, or along its band if none is found. It counts as lost there if its fastest atom's distance to one of its 4 nearest neighbours changes by over 0.3 Å. Any band still running 120 minutes into the search is stopped, and so is any relaxation at 180 minutes. Fixed settings of the denser bands in PET-MAD: up to 12 hops that still have no saddle, and may decide the easiest path or the barrier that was asked for, get such bands from two starts, and keep the lower. Those have 7 to 35 images between their ends, whatever number the run has set, and springs of 5 eV/Å². FIRE moves them whole for up to 250 steps, and only then do their top images climb, by BFGS. They are given up 220 minutes into the search, and in this potential the search's other two limits on time are 180 minutes longer than usual. Within one search, any second potential only recalculates the energies, with no atom moved, and its figures aren't given here."]}, "run_times": {"this_calculation": ["The learned potential PET-MAD, relaxations and nudged elastic bands for an interstitial's hops, then single points of the smaller cell in PET-OMat (73 atoms, at least 17 paths, minima and saddles relaxed again with 289 atoms): 4.4 h on 16 vCPUs (AMD EPYC).", "The learned potential PET-OMat, relaxations and nudged elastic bands for an interstitial's hops, then single points of the smaller cell in PET-MAD (73 atoms, at least 36 paths, minima and saddles relaxed again with 289 atoms): 4.1 h on 16 vCPUs (AMD EPYC).", "Together these used 136 vCPU-hours."]}}